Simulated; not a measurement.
{"formula": "RbTlCdO2", "space_group": "C2/m", "property": "refractive index and optical absorption", "method": {"name": "r²SCAN+rVV10 by independent particles, moved to HSE06's gap, without excitons, local fields, phonons or spin–orbit coupling", "program": "dft", "known_error": "In our tests on 54 crystals with direct gaps over 1.2 eV, it missed the refractive index measured below the gap by 3% on average, while Abbe numbers were about a quarter too high, and absorption near the edge was often only half the measured."}, "notes": ["If p, d or f levels of Tl form a band edge, spin–orbit coupling mixes them, which can brighten a weak or forbidden transition, though not one that parity forbids, and can shrink the spread between polarisations.", "The onsets share the error of HSE06's gap. In our tests on 150 semiconductors to which it gave 1 to 4 eV, HSE06 missed the measured gap by 0.3 eV on average, and was up to about 1 eV too narrow in ionic ones.", "Coordinates of k are in the reciprocal axes of the conventional cell.", "The remaining notes are on the crystal's structure and ground state.", "The gap of an oxide of Zn, Cd, In or tetravalent Sn in r²SCAN+rVV10 is often half the real one."], "structure": {"cell": {"a": 17.217, "b": 3.792, "c": 7.438, "beta": 114.97}, "sites": [["Rb", "4i", 0.1301, 0, 0.2478], ["Tl", "4i", 0.183, 0, 0.7517], ["Cd", "4i", 0.4745, 0, 0.2901], ["O", "4i", 0.0691, 0, 0.8515], ["O", "4i", 0.3927, 0, 0.4746]], "relaxed_in": "r²SCAN+rVV10", "starting_structure": "a calculated one from the Alexandria database"}, "values": {"refractive_index_at_long_wavelengths": 2.12, "electronic_permittivity": 4.51, "refractive_index_at_589_nm": 2.31, "refractive_index_at_589_nm_by_polarisation": {"at 31° from c": 2.18, "along b": 2.32, "at 56° from a": 2.41}, "birefringence_at_long_wavelengths": 0.1, "birefringence_at_589_nm": 0.231, "abbe_number": null, "onset_of_direct_absorption_at_1_per_μm_eV": 2.35, "onset_above_band_gap_eV": 0.25, "onset_of_direct_absorption_at_10_per_μm_eV": 3.38, "direct_absorption_at_589_nm_per_μm": 0, "efficiency_of_an_ideal_solar_cell_0.5_μm_thick_by_direct_absorption_percent": 13.3}, "ground_state": {"method": "r²SCAN+rVV10", "program": "dft", "energy_above_hull_meV_per_atom": 117, "magnetic_order": "none"}, "notes_on_the_results": {"notes": ["Every transition is moved up by 0.71 eV, which makes the least direct gap 2.33 eV, as in HSE06. The band gap in HSE06 is 2.10 eV, and without phonons nothing is absorbed between the two.", "The transition across r²SCAN+rVV10's least direct gap, at a point near k = (0.92, 0, −0.17), is weak: its Kane energy 2|p|²/m is 0.72 eV, as a mean over polarisations. The first transition at that point whose mean Kane energy is 1 eV or more lies 0.66 eV higher.", "Some polarisation reaches 1 per μm at 2.33 eV, and at 2.82 eV all of them do, a spread of 0.49 eV. The first polarisation lies at 50° from a and the last along b, 90° apart.", "Up to 9 eV, the mean ε₂, smoothed by 0.1 eV, has peaks of 6.4 at 4.1 eV, 4.0 at 5.6 eV and 2.7 at 8.5 eV.", "The mean index rises by 0.1680 from 656 to 486 nm, for an Abbe number of 7.8, which doesn't count, since the crystal absorbs at or near those wavelengths.", "Sunlight (AM1.5G) offers 12.6 mA/cm² above the band gap of 2.10 eV, of which a film 500 nm thick on a mirror, with no reflection at its front, absorbs 8.1 by direct transitions. With only the radiative loss of a perfect absorber with that gap, a film's efficiency would be 13.3%."]}, "run_times": {"this_property": ["HSE06 single point with band energies (10 atoms, 80 k-points, bands at 7 k-points): 38 s on 16 vCPUs (Intel Xeon).", "r²SCAN+rVV10 single point with independent-particle optics (10 atoms, 80 k-points, 96 bands, k·p interpolation between the k-points): 47 s on 4 vCPUs (AMD EPYC).", "r²SCAN+rVV10 single point with independent-particle optics (10 atoms, 80 k-points, 1 k-point for the optics, 18 empty bands): 23 s on 4 vCPUs (AMD EPYC).", "Together these used 15 vCPU-minutes."]}}